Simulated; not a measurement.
{"defect": "Cl in place of O", "place": "9.6 Å from the electrode's outer plane at interface 1, in the amorphous HfO₂", "stack": "amorphous HfO₂ between TiN(001) electrodes with 5.2 more O per nm²", "series": ["Cl in place of O, in a stack of amorphous HfO₂ between TiN(001) electrodes with 5.2 more O per nm², by its depth", "Impurities in place of O in the middle of the oxide, in a stack of amorphous HfO₂ between TiN(001) electrodes with 5.2 more O per nm², by the element", "Cl in place of O in the middle of the oxide, for amorphous HfO₂ between electrodes, by the electrode"], "model": "The clean cell has 301 atoms and an area of 116 Å², with sides of 10.8 and 10.8 Å. It repeats the electrode and the oxide with no vacuum, so it's a shorted capacitor with two interfaces, whose outer planes of metal are 20.0 Å apart. The electrode is 5 atomic planes of rock-salt TiN(001). It has r²SCAN's lattice. The oxide has 6 O atoms beyond its formula for each interface. So thin a glass lies partly in layers along the electrodes. In r²SCAN this glass's bands lie about 0.3 eV higher in its middle than near its faces, which a charged defect feels, and which the given edges average out. The learned potential PET-MAD melted the oxide and cooled it over 19 ps to its bulk's density, with springs that kept the electrode whole and the layers from mixing. r²SCAN took the lowest of 3 such stacks, tried 14 local disturbances on it (none of the last round lowered it by over 0.06 eV), and relaxed its atoms and period. It is one model, and a real interface has many structures. A barrier comes from a straight line through the oxide's inner potentials, extended towards the metal, though in a glass they can bend. ", "method": "Plane-wave PAW DFT, with waves that fade out about a cutoff of 510 eV and end at 561, a shifted 2×2×1 k-mesh and 0.2 eV of Gaussian smearing, extrapolated to none. The meta-GGA r²SCAN and the screened hybrid HSE06 each relaxed all the atoms, and the meta-GGA LAK is a single point on r²SCAN's structures. Each functional's last run had a search for lower electronic states, and a free spin unless a note says otherwise. A hybrid gives the oxide the widest gap of these, and is the least suited to the metal. The learned potential PET-MAD relaxed 14 starts at this site. r²SCAN relaxed 3 of the resulting forms, and then the lowest with its ions moved as for a higher and a lower charge. HSE06 began from r²SCAN's lowest, from any near rival of another charge, and with those moves if a level lay near the Fermi level. Before r²SCAN's lowest form was chosen, another learned potential relaxed 64 distortions of the best so far, which gave no new form to try. The lattice is the clean stack's. Every formation energy includes r²SCAN's step to a 4×4×1 mesh, which is +0.07 eV. The oxide's band edges are its bulk's in the same functional, lined up by the potential at its inner atoms. A glass's lie in the tails of its bands. The cell is neutral, so any charge on the defect comes from the electrodes, whose Fermi level sets it. Every value is for this cell's 8.6 × 10¹³ defects per cm², with no correction to a lone defect. Inside the oxide that density favours smaller charges, lowers a positive defect's levels and raises a negative one's. No value has vibrations or temperature.", "known_errors": "Against 10 measured barriers for electrons, in stacks with stoichiometric interfaces, HSE06 was 1.34 eV off on average (42% of their size), mostly too low. That failed our check, as it did no better between like cases than predicting no change. Against 8 measured barriers for electrons, in stacks with oxidised interfaces, HSE06 was 0.80 eV off on average (25% of their size), mostly too low. That failed our check, as it did no better between like cases than predicting no change. A defect's shift of the barrier had the measured sign in 9 of 9 cases in HSE06, as a median over sites, though 7 of those medians were under 0.1 eV. No formation energy or size of a shift was checked. Where this model's barriers differ from a real gate's, a defect inside the oxide can take another charge there, and its energy differs by about its charge times that. In r²SCAN, doubling the cell's area (at one k-point) lowered the formation energies of charged defects inside the oxide by 0.07 to 0.21 eV in HfO₂ (four cases, averaging 3.5% of their mean size) and by 0.4 to 0.5 eV in SiO₂ (three, 23%). It moved two in amorphous Al₂O₃ by −0.1 and +0.7 eV, the second of which had rebuilt the small cell's glass, and two at an interface by up to 0.06 eV. A harder search, from other random starts, agreed within 0.02 eV in 22 of 23 sampled cases, and lowered one O vacancy in a glass by 1.4 eV (23%). Both used only PET-MAD. Further starts from another learned potential lowered 5 of 50 cases by over 0.1 eV, by a median of 0.4 eV (19%) and up to 4.8, and the method says whether this case had those. No search annealed, so a lower form can still be missed, above all in a glass.", "conventions": "A formation energy exchanges atoms with Cl₂ molecules and O₂ molecules. Edges and peaks count from the Fermi level, and the near atoms' places from the defect, with z rising through the oxide from interface 1 to 2. The barrier runs from the Fermi level to the oxide's conduction edge, and HSE06's is for its own relaxed stack. The bands' shift fades towards a far electrode because the two are shorted. A peak is one in the density of Kohn–Sham states on the oxide's atoms near the defect, between −5 and +2.8 eV, and isn't a charge transition level. An orbital of both spins that lay wholly on those atoms would count as two states. The defect's charge state counts from the clean site, and is inferred from the count of electrons, the spin and the electrode's gain of Bader electrons, where those agree. Other charge states are given if they were found within 0.7 eV in r²SCAN, or 0.35 in HSE06. The electrode's gain is a tenth to four fifths of the charge, since the oxide's polarisation offsets part of it, and its outer layer can take part.", "the_site_in_the_clean_stack_in_r²SCAN": [{"atom": "O158", "bonds_angstrom": ["Hf 2.08", "Hf 2.14", "Hf 2.19", "Hf 2.46"], "bader_charge": -1.38}], "formation_energy_eV": {"HSE06": 4.08, "LAK": 4.49, "r²SCAN": 4.11}, "inferred_charge_state": {"HSE06": "+1", "LAK": "+1", "r²SCAN": "+1"}, "agreement_of_the_functionals": {"formation_energy": "the same sign in all, with a spread of 0.41 eV, or 10% of its mean size"}, "relaxed_structure": {"HSE06": {"bonds_angstrom": {"Cl302": {"Hf144": 2.47, "Hf208": 2.49, "Hf238": 2.51, "Hf203": 2.65}}, "new_bonds_between_host_atoms_angstrom": {"O162–Hf168": 2.29}, "broken_bonds_angstrom": {"Hf144–O162": 3.25, "O172–Hf240": 3.08, "Hf177–O285": 2.84}, "largest_move_of_a_host_atom_angstrom": {"within 5 Å": 0.76, "beyond": 0.35}, "near_atoms_angstrom": {"Cl302": [0.0, 0.0, 0.0], "Hf144": [-0.43, 1.38, 2.0], "Hf208": [2.11, 0.14, -1.31], "Hf238": [-1.16, -1.19, -1.88], "O174": [1.14, -0.17, 2.37], "Hf203": [0.87, -2.19, 1.21], "O257": [-1.83, 0.87, -1.84], "O170": [0.81, -1.12, -2.38], "O167": [-0.22, -2.72, -0.55], "O242": [-0.92, 2.65, 0.18], "O172": [-2.31, 0.8, 1.42], "O162": [-1.0, -1.82, 2.05], "O251": [2.33, -1.75, -0.42], "O231": [1.37, 2.29, 1.38], "O197": [0.98, 1.52, -2.42], "O198": [-2.82, -1.05, -0.38], "O227": [3.13, 0.45, 0.42]}}, "r²SCAN": {"bonds_angstrom": {"Cl302": {"Hf144": 2.47, "Hf208": 2.49, "Hf238": 2.5, "Hf203": 2.65}}, "new_bonds_between_host_atoms_angstrom": {"O162–Hf168": 2.31}, "broken_bonds_angstrom": {"Hf144–O162": 3.25, "O172–Hf240": 3.06}, "largest_move_of_a_host_atom_angstrom": {"within 5 Å": 0.74, "beyond": 0.34}}}, "electrons": {"HSE06": {"oxide_edges_nearest_the_defect_in_the_clean_stack_eV": {"valence": -2.76, "conduction": 2.79}, "those_edges_as_the_layer_of_defects_shifts_them_eV": {"valence": -3.05, "conduction": 2.51}, "peaks_that_it_adds_in_that_gap": "none found", "bader_electrons_gained_by_the_electrode": 0.36, "bader_charges": {"Cl302": -0.7, "Hf144": 2.66, "Hf208": 2.7, "Hf238": 2.73, "Hf203": 2.72}, "their_changes_from_the_clean_stack": {"Hf144": -0.08, "Hf208": -0.05, "Hf238": -0.04, "Hf203": -0.03}, "spin_on_the_near_atoms_muB": 0.0, "shift_of_the_oxide's_bands_eV_by_distance_from_that_interface": {"4 Å": -0.15, "7 Å": -0.25, "10 Å": -0.28, "13 Å": -0.17, "16 Å": -0.13}}, "LAK": {"oxide_edges_nearest_the_defect_in_the_clean_stack_eV": {"valence": -2.04, "conduction": 2.54}, "those_edges_as_the_layer_of_defects_shifts_them_eV": {"valence": -2.34, "conduction": 2.24}, "peaks_that_it_adds_in_that_gap": "none found", "bader_electrons_gained_by_the_electrode": 0.34, "bader_charges": {"Cl302": -0.72, "Hf144": 2.67, "Hf208": 2.7, "Hf238": 2.74, "Hf203": 2.73}, "their_changes_from_the_clean_stack": {"Hf144": -0.07, "Hf208": -0.05, "Hf238": -0.04, "Hf203": -0.02}, "spin_on_the_near_atoms_muB": 0.0, "shift_of_the_oxide's_bands_eV_by_distance_from_that_interface": {"4 Å": -0.15, "7 Å": -0.27, "10 Å": -0.29, "13 Å": -0.18, "16 Å": -0.12}}, "r²SCAN": {"oxide_edges_nearest_the_defect_in_the_clean_stack_eV": {"valence": -1.96, "conduction": 2.49}, "those_edges_as_the_layer_of_defects_shifts_them_eV": {"valence": -2.25, "conduction": 2.2}, "peaks_that_it_adds_in_that_gap": "none found", "bader_electrons_gained_by_the_electrode": 0.34, "bader_charges": {"Cl302": -0.7, "Hf144": 2.62, "Hf208": 2.65, "Hf238": 2.68, "Hf203": 2.67}, "their_changes_from_the_clean_stack": {"Hf144": -0.08, "Hf208": -0.05, "Hf238": -0.05, "Hf203": -0.03}, "spin_on_the_near_atoms_muB": 0.0, "shift_of_the_oxide's_bands_eV_by_distance_from_that_interface": {"4 Å": -0.15, "7 Å": -0.26, "10 Å": -0.28, "13 Å": -0.17, "16 Å": -0.12}}}, "run_times": ["search of the defect's forms with the learned potential PET-MAD (301 atoms): 180 s on 16 vCPUs (AMD EPYC).", "relaxation with r²SCAN (301 atoms): 154 s on 16 vCPUs (AMD EPYC).", "single point with r²SCAN, 3 runs (301 atoms): 286 to 2,801 s each on 32 vCPUs (AMD EPYC, Intel Xeon).", "relaxation with r²SCAN, 5 runs (301 atoms): 577 to 992 s each on 32 vCPUs (AMD EPYC, Intel Xeon).", "relaxations with a learned potential, and not DFT (301 atoms): 14 s on one shared H100.", "single point with r²SCAN (301 atoms): 21 s on one H100.", "relaxation with r²SCAN (301 atoms): 25 s on one H100.", "single point with HSE06, 2 runs (301 atoms): 248 to 254 s each on one H200.", "relaxation with HSE06 (301 atoms): 49 s on one H200.", "relaxation with HSE06, 2 runs (301 atoms): 55 to 71 s each on one H100.", "single point with HSE06 (301 atoms): 276 s on one H100.", "single point with LAK (301 atoms): 704 s on 32 vCPUs (AMD EPYC).", "single point with LAK (301 atoms): 60 s on one H100."]}